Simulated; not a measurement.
{"formula": "Mg3Ge2O5(OH)4", "space_group": "P31m", "property": "effective masses", "method": {"name": "r²SCAN+rVV10 without spin–orbit coupling or phonons, as the bare bands' conductivity masses, averaged over each edge's carriers at 300 K", "program": "The DFT code and BoltzTraP2 26.3.1", "known_error": "We have no test on bands as narrow as its holes', whose masses depend strongly on the functional, and whose real carriers often hop as small polarons, while in our tests the electrons' masses of 12 semiconductors were 8% off HSE06's."}, "notes": ["A carrier's mass is the harmonic mean over directions.", "The distance to the next band is the least at one k-point, among the states within 0.1 eV of the edge.", "Values are capped at 50 mₑ. A heavier mass is only rough, and the interpolation's noise can make it far too light.", "The remaining notes are on the crystal's structure and ground state.", "The gap in r²SCAN+rVV10 is typically 20 to 30% too narrow, by our tests."], "values": {"electron_mass_mₑ": 0.5, "electron_masses_by_direction_mₑ": {"in the ab plane": 0.43, "along c": 0.76}, "electron_density_of_states_mass_mₑ": 0.51, "effective_density_of_conduction_states_at_300_K_per_cm3": 9e+18, "conduction_bottom_at": "Γ", "distance_to_the_next_conduction_band_eV": 3.66, "hole_mass_mₑ": 4.5, "hole_masses_by_direction_mₑ": {"in the ab plane": 3.0, "along c": "over 50"}, "hole_density_of_states_mass_mₑ": 9.9, "effective_density_of_valence_states_at_300_K_per_cm3": 7.8e+20, "valence_top_at": "A", "distance_to_the_next_valence_band_eV": 0.0}, "structure": {"cell": {"a": 5.4, "c": 7.397}, "sites": [["Mg", "3c", 0.33, 0, 0], ["Ge", "2b", "1/3", "2/3", 0.3888], ["O", "1a", 0, 0, 0.1528], ["O", "2b", "1/3", "2/3", 0.1573], ["O", "3c", 0.5811, 0, 0.4837], ["O", "3c", 0.6647, 0, 0.8726], ["H", "1a", 0, 0, 0.2827], ["H", "3c", 0.6575, 0, 0.7423]], "relaxed_in": "r²SCAN+rVV10", "starting_structure": "a calculated one from the Open Quantum Materials Database"}, "ground_state": {"method": "r²SCAN+rVV10", "program": "dft", "energy_above_hull_meV_per_atom": 0, "magnetic_order": "none"}, "notes_on_the_results": {"notes": ["The valence band comes within 0.02 eV of its top at Γ too.", "Holes, whose edge lies at A: 3.03 mₑ in the ab plane and 470 along c, with a harmonic mean of 4.54. Their band comes within 0.02 eV of that edge at Γ, where the gap counts as direct. Their density-of-states mass, with all bands and valleys, is 9.91 mₑ. Two bands meet at the edge, to within 5 meV."]}, "run_times": {"this_property": ["r²SCAN+rVV10 single point with band energies, 5 runs (18 atoms, 48 k-points): from 6 s (bands at 40 k-points) to 23 s (bands at 320 k-points) on 16 vCPUs, summing to 74 s.", "r²SCAN+rVV10 single point with band energies, 2 runs (18 atoms, 48 k-points): 6 s (bands at 1 k-point) and 9 s (bands at 18 k-points) on 4 vCPUs (AMD EPYC).", "BoltzTraP2, band interpolation and Boltzmann transport (18 atoms, 4 bands, 405 irreducible k-points): 15 s on 4 vCPUs (AMD EPYC).", "Together these used 22 vCPU-minutes."]}}